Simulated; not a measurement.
{"series": "Ni(CH2CHCH)* → Ni* + CH2CHCH*, on the clean faces of conductors", "what_changes": "the face", "about": "These values are gathered from the members' own records, and the series may have further members that aren't given here. A pair of members is compared in the methods that have both. The methods disagree on it if two put it in opposite orders, each by more than any stated margin, and it's otherwise too close to tell if one is within that margin. Signs are counted likewise. A percentage is null where the mean size is within the margin. Agreement between methods doesn't show that they're right.", "quantities": [{"quantity": "the reaction's energy, in eV", "methods_and_checks": ["Plane-wave PAW DFT. rev-vdW-DF2 made the structures and vibrations, from starts that learned potentials proposed, and r²SCAN+rVV10, optB88-vdW and RPBE are single points on those structures. optB88-vdW is close kin to rev-vdW-DF2, so their agreement shows little, and RPBE has no dispersion, so it binds large fragments too weakly. A star marks what is adsorbed. Each fragment is alone in its cell on a clean face, where a film that grows is crowded and rough. Energies are electronic, with no zero-point energy unless they say so. Against 9 binding energies of H, O and small molecules on Ru, Rh and Ir, derived from measurements, the mean absolute error was 0.33 eV (29% of the mean size) in rev-vdW-DF2, 0.49 (43%) in r²SCAN+rVV10, 0.33 (29%) in optB88-vdW and 0.29 (25%) in RPBE. In rev-vdW-DF2, all of them were too strong. RPBE's error is mostly that of NH₃ and two alkanes, which it binds too weakly or not at all. In rev-vdW-DF2, 7 differences between them of over 0.2 eV (0.61 on average) were 25% off, and 100% had the right sign. So rev-vdW-DF2 missed our pass mark (0.2 eV and 25%, with differences under 50% off and 85% right in sign). Trends between faces are barely tested. No measured case had a halogen, a precursor or a large ligand, or was on Mo or a compound. In all 26 whole reactions that were checked against tabulated enthalpies (of metal halides, carbonyls and RuO₄), all four methods put the way from the gaseous precursor to the film too far uphill, by a mean 1.6 to 1.9 eV a molecule (47% to 57% of the mean size). Their spread doesn't show this error, and how it's shared among the steps is unknown."], "members": [{"member": "Ni(111)", "rev-vdW-DF2": 0.19, "r²SCAN+rVV10": 0.14, "optB88-vdW": 0.16, "RPBE": 0.13}, {"member": "NiAl(100)", "rev-vdW-DF2": -0.01, "r²SCAN+rVV10": 0.32, "optB88-vdW": -0.15, "RPBE": -0.01}, {"member": "NiAl(110)", "rev-vdW-DF2": 0.49, "r²SCAN+rVV10": 0.56, "optB88-vdW": 0.48, "RPBE": 0.56}, {"member": "NiSi(010)", "rev-vdW-DF2": -0.13, "r²SCAN+rVV10": -0.2, "optB88-vdW": -0.11, "RPBE": 0.03}, {"member": "NiSi(111)", "rev-vdW-DF2": -0.07, "r²SCAN+rVV10": -0.13, "optB88-vdW": -0.06, "RPBE": -0.12}, {"member": "NiSi₂(111)", "rev-vdW-DF2": -0.36, "r²SCAN+rVV10": -0.44, "optB88-vdW": -0.41, "RPBE": -0.48}, {"member": "Ni₂Al₃(10-11)", "rev-vdW-DF2": 0.16, "r²SCAN+rVV10": 0.29, "optB88-vdW": 0.13, "RPBE": 0.14}, {"member": "δ-Ni₂Si(100)", "rev-vdW-DF2": 0.13, "r²SCAN+rVV10": 0.24, "optB88-vdW": 0.01, "RPBE": 0.03}], "agreement": {"margin": 0.05, "all methods but RPBE": {"on_each_member's_sign": {"agree": 6, "disagree": 1, "too_close_to_tell": 1}, "on_each_pair's_order": {"agree": 19, "disagree": 4, "too_close_to_tell": 5}}, "all methods": {"on_each_member's_sign": {"agree": 5, "disagree": 1, "too_close_to_tell": 2}, "on_each_pair's_order": {"agree": 18, "disagree": 5, "too_close_to_tell": 5}}, "r²SCAN+rVV10 against rev-vdW-DF2": {"on_each_member's_sign": {"agree": 7, "disagree": 0, "too_close_to_tell": 1}, "on_each_pair's_order": {"agree": 22, "disagree": 3, "too_close_to_tell": 3}, "mean_difference": 0.0475, "mean_absolute_difference_as_percent_of_the_mean_size": 58.4, "mean_absolute_difference_in_changes_between_members_as_percent_of_their_mean_size": 53.7}, "optB88-vdW against rev-vdW-DF2": {"on_each_member's_sign": {"agree": 6, "disagree": 0, "too_close_to_tell": 2}, "on_each_pair's_order": {"agree": 23, "disagree": 1, "too_close_to_tell": 4}, "mean_difference": -0.0437, "mean_absolute_difference_as_percent_of_the_mean_size": 26.6, "mean_absolute_difference_in_changes_between_members_as_percent_of_their_mean_size": 22.6}, "RPBE against rev-vdW-DF2": {"on_each_member's_sign": {"agree": 5, "disagree": 0, "too_close_to_tell": 3}, "on_each_pair's_order": {"agree": 22, "disagree": 1, "too_close_to_tell": 5}, "mean_difference": -0.015, "mean_absolute_difference_as_percent_of_the_mean_size": 37.7, "mean_absolute_difference_in_changes_between_members_as_percent_of_their_mean_size": 36.0}}}, {"quantity": "the barrier, as the rise from the reactants to the highest of them, the top and the products, in eV", "methods_and_checks": ["Plane-wave PAW DFT. rev-vdW-DF2 made the structures and vibrations, from starts that learned potentials proposed, and r²SCAN+rVV10, optB88-vdW and RPBE are single points on those structures. optB88-vdW is close kin to rev-vdW-DF2, so their agreement shows little, and RPBE has no dispersion, so it binds large fragments too weakly. A star marks what is adsorbed. Each fragment is alone in its cell on a clean face, where a film that grows is crowded and rough. Energies are electronic, with no zero-point energy unless they say so. Against 15 barriers of small molecules on Ru, Rh, Ir and NiAl, derived from measurements (three are those of functionals that match molecular beams, one of them RPBE), the mean absolute error was 0.41 eV (46% of the mean size) in rev-vdW-DF2, 0.50 (55%) in r²SCAN+rVV10, 0.35 (39%) in optB88-vdW and 0.16 (18%) in RPBE. On average rev-vdW-DF2 put the 7 from the gas 0.56 eV (77%) too low, the 5 splittings on the surface 0.29 eV (31%) too low and the 3 recombinations 0.28 eV (22%) too high. In rev-vdW-DF2, 29 differences between them of over 0.2 eV (0.87 on average) were 58% off, and 86% had the right sign. So rev-vdW-DF2 missed our pass mark (0.2 eV and 25%, with differences under 50% off and 85% right in sign). RPBE met it. Trends between faces are barely tested. No measured case had a halogen, a precursor or a large ligand, or was on Mo or a silicide. In all 26 whole reactions that were checked against tabulated enthalpies (of metal halides, carbonyls and RuO₄), all four methods put the way from the gaseous precursor to the film too far uphill, by a mean 1.6 to 1.9 eV a molecule (47% to 57% of the mean size). Their spread doesn't show this error, and how it's shared among the steps is unknown."], "members": [{"member": "Ni(111)", "rev-vdW-DF2": 0.32, "r²SCAN+rVV10": 0.27, "optB88-vdW": 0.3, "RPBE": 0.3}, {"member": "NiAl(100)", "rev-vdW-DF2": 0.45, "r²SCAN+rVV10": 0.66, "optB88-vdW": 0.37, "RPBE": 0.5}, {"member": "NiAl(110)", "rev-vdW-DF2": 0.89, "r²SCAN+rVV10": 1.04, "optB88-vdW": 0.83, "RPBE": 0.87}, {"member": "NiSi(010)", "rev-vdW-DF2": 0.81, "r²SCAN+rVV10": 0.91, "optB88-vdW": 0.78, "RPBE": 0.81}, {"member": "NiSi(111)", "note": "On a rigid slab the saddle has no imaginary mode, so its lowest one is left out of the rates.", "rev-vdW-DF2": 0.68, "r²SCAN+rVV10": 0.59, "optB88-vdW": 0.73, "RPBE": 0.74}, {"member": "NiSi₂(111)", "note": "The saddle's mode hardly changes the reacting Ni–C distance, so it's mainly another motion, such as a turn, a slide or an approach to the slab.", "rev-vdW-DF2": 0.64, "r²SCAN+rVV10": 0.73, "optB88-vdW": 0.7, "RPBE": 0.76}, {"member": "Ni₂Al₃(10-11)", "rev-vdW-DF2": 0.52, "r²SCAN+rVV10": 0.6, "optB88-vdW": 0.51, "RPBE": 0.53}, {"member": "δ-Ni₂Si(100)", "note": "On a rigid slab the saddle has no imaginary mode, so its lowest one is left out of the rates.", "rev-vdW-DF2": 0.41, "r²SCAN+rVV10": 0.54, "optB88-vdW": 0.36, "RPBE": 0.37}], "agreement": {"margin": 0.05, "all methods but RPBE": {"on_each_member's_sign": {"agree": 8, "disagree": 0}, "on_each_pair's_order": {"agree": 20, "disagree": 2, "too_close_to_tell": 6}}, "all methods": {"on_each_member's_sign": {"agree": 8, "disagree": 0}, "on_each_pair's_order": {"agree": 19, "disagree": 2, "too_close_to_tell": 7}}, "r²SCAN+rVV10 against rev-vdW-DF2": {"on_each_member's_sign": {"agree": 8, "disagree": 0}, "on_each_pair's_order": {"agree": 22, "disagree": 2, "too_close_to_tell": 4}, "mean_difference": 0.0775, "mean_absolute_difference_as_percent_of_the_mean_size": 19.1, "mean_absolute_difference_in_changes_between_members_as_percent_of_their_mean_size": 47.9}, "optB88-vdW against rev-vdW-DF2": {"on_each_member's_sign": {"agree": 8, "disagree": 0}, "on_each_pair's_order": {"agree": 24, "disagree": 0, "too_close_to_tell": 4}, "mean_difference": -0.0175, "mean_absolute_difference_as_percent_of_the_mean_size": 7.6, "mean_absolute_difference_in_changes_between_members_as_percent_of_their_mean_size": 24.4}, "RPBE against rev-vdW-DF2": {"on_each_member's_sign": {"agree": 8, "disagree": 0}, "on_each_pair's_order": {"agree": 24, "disagree": 0, "too_close_to_tell": 4}, "mean_difference": 0.02, "mean_absolute_difference_as_percent_of_the_mean_size": 6.8, "mean_absolute_difference_in_changes_between_members_as_percent_of_their_mean_size": 25.6}}}]}